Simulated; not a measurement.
{"guest": "Ga", "face": "NiSi₂(111)", "about": "Ga in place of Si, from the face inwards. That bears on whether it gathers at the face of a growing film of NiSi2, or is buried in it. The face was cut from the crystal with a = 5.44 Å, with Si outermost.", "method": "Plane-wave PAW DFT in VASP 6.6.1, with its usual datasets at 450 eV. rev-vdW-DF2 made the structures, from the proposals of the learned potential PET-MAD. RPBE, BEEF-vdW and r²SCAN+rVV10 are single points on those, with all lengths scaled to each one's own lattice. The face is an ideal one, in a small cell with no other defect, and energies are electronic unless they say otherwise. The slab is Ni16Si32, 10.9 Å thick with its lowest 16 atoms held, in a cell of 0.51 nm² by 24.5 Å. Its k-mesh is 3×3 for structures and 5×5 for energies, which are extrapolated from a Gaussian smearing of 0.2 eV, and have a dipole correction. The slab's runs have no spin, and each state was tested for a magnet from one start in rev-vdW-DF2. Against rev-vdW-DF2's, lengths are +0.8% in RPBE, +0.3% in BEEF-vdW, -1.0% in r²SCAN+rVV10. The guest is counted from GaH3 less 3/2 H2, in the gas, and the atom that it replaces from solid Si, which needn't be in equilibrium with this compound.", "search": "One Si atom was replaced in each of 4 of its planes. At each site, PET-MAD relaxed 32 starts up to 1.5 Å off the site, and DFT the lowest one or two that stayed within 2.4 Å of it and left the other atoms on theirs. Any structure in which whole planes of the film had slid was set aside, even if lower, since these values are for the unfaulted film. The guest may be lower between the atoms, on top of the face, or where a neighbour has filled the site, none of which is sought here, and nor is any barrier.", "known_errors": ["Our check against measurements, mostly quoted ones, had only lone atoms in pure metals, with no halogen and only two on a lattice site. It added the interstitials' zero-point energies. For the deepest H's energy against the enthalpy of solution in the bulk, in 14 cases (H), rev-vdW-DF2 was off by a mean 0.11 eV (24% of their mean size), and by 21% in the changes between them, which met our mark. The first figure is 42% in RPBE, 52% in BEEF-vdW and 23% in r²SCAN+rVV10. For the face's state against the deepest, beside the enthalpy of segregation, in 15 cases (C, S, Si and H), rev-vdW-DF2 was off by a mean 0.29 eV (23% of their mean size), and by 56% in the changes between them, which missed our mark. The first figure is 25% in RPBE, 25% in BEEF-vdW and 30% in r²SCAN+rVV10. Those on a lattice site were off by 0.70 eV (50%) and 0.75 eV (79%), against measurements that we had marked beforehand as weak.", "In random samples, the differences between a case's states and tops moved by a mean 0.01 eV (1% of their mean size) and at most 0.10 eV, in 174 cases, with two more k-points each way in rev-vdW-DF2. Lone atoms' formation energies then moved by a mean 0.01 eV (1% of their mean size) and at most 0.14 eV, in 171 cases. The Bader charges' grid wasn't tested.", "Our DFT code, a second code with its own datasets, differed on the energies between states and tops by a mean 0.02 eV (1% of their mean size) and at most 0.14 eV, in 122 cases, and in r²SCAN+rVV10 by a mean 0.02 eV (1% of their mean size) and at most 0.15 eV, in 122 cases. It didn't repeat the formation energies.", "On lattice sites, a larger slab moved those differences in rev-vdW-DF2 by a mean 0.11 eV (13% of their mean size) and at most 0.53 eV, in 18 cases, and the formation energies by a mean 0.09 eV (5% of their mean size) and at most 0.59 eV, in 20 cases.", "Between the atoms, a larger slab moved those differences in rev-vdW-DF2 by a mean 0.08 eV (4% of their mean size) and at most 0.37 eV, in 9 cases, and the formation energies by a mean 0.05 eV (4% of their mean size) and at most 0.20 eV, in 9 cases.", "With three times the starts, on the same potential, 1 of 119 states and 1 of 15 tops were new or over 0.05 eV lower."], "sites": [{"site_under_the_outermost_atoms_Å": 0.0, "the_guest_lies": "in the site", "formation_energy_eV": {"rev-vdW-DF2": -1.78, "RPBE": -1.44, "BEEF-vdW": -1.71, "r²SCAN+rVV10": -1.79, "range": "0.35 eV, 21% of their mean size", "signs": "agree"}, "energy_over_that_at_4.6_Å_eV": {"rev-vdW-DF2": -0.07, "RPBE": -0.1, "BEEF-vdW": -0.15, "r²SCAN+rVV10": 0.07, "range": "0.22 eV, of values near zero", "signs": "differ"}, "in_rev-vdW-DF2": {"move_off_the_site_Å": 0.2, "height_over_the_clean_face's_outermost_atoms_Å": 0.2, "nearest_neighbours_Å": {"Ni": [2.44, 2.44, 2.44], "Si": [2.75, 2.75, 2.75]}, "bader_charge_e": 0.34, "largest_move_of_a_film_atom_Å": 0.04, "it_and_its_neighbours_Å": "Ga 0.00 0.00 0.20; Ni 1.95 1.13 -0.73; Ni 0.00 -2.25 -0.73; Ni -1.95 1.13 -0.73; Si 0.00 2.21 -1.43; Si -1.92 -1.11 -1.43; Si 1.92 -1.11 -1.43"}}, {"site_under_the_outermost_atoms_Å": 1.4, "the_guest_lies": "in the site", "formation_energy_eV": {"rev-vdW-DF2": -1.47, "RPBE": -1.08, "BEEF-vdW": -1.3, "r²SCAN+rVV10": -1.53, "range": "0.45 eV, 33% of their mean size", "signs": "agree"}, "energy_over_that_at_4.6_Å_eV": {"rev-vdW-DF2": 0.25, "RPBE": 0.26, "BEEF-vdW": 0.26, "r²SCAN+rVV10": 0.32, "range": "0.07 eV, 26% of their mean size", "signs": "agree"}, "in_rev-vdW-DF2": {"move_off_the_site_Å": 0.01, "height_over_the_clean_face's_outermost_atoms_Å": -1.45, "nearest_neighbours_Å": {"Ni": [2.39, 2.39, 2.4, 2.45], "Si": [2.66, 2.66, 2.66, 2.71, 2.71, 2.71]}, "bader_charge_e": 0.39, "largest_move_of_a_film_atom_Å": 0.08, "it_and_its_neighbours_Å": "Ga 0.00 0.00 -1.45; Ni 0.00 2.26 -0.67; Ni -1.96 -1.13 -0.67; Ni 1.96 -1.13 -0.67; Ni 0.00 0.00 -3.89; Si 0.00 -2.23 0.02; Si 1.93 1.11 0.02; Si -1.93 1.11 0.01; Si 1.91 -1.10 -3.01; Si 0.00 2.21 -3.01; Si -1.92 -1.10 -3.01"}}, {"site_under_the_outermost_atoms_Å": 3.0, "the_guest_lies": "in the site", "formation_energy_eV": {"rev-vdW-DF2": -1.72, "RPBE": -1.35, "BEEF-vdW": -1.57, "r²SCAN+rVV10": -1.85, "range": "0.50 eV, 31% of their mean size", "signs": "agree"}, "energy_over_that_at_4.6_Å_eV": {"rev-vdW-DF2": 0.0, "RPBE": -0.01, "BEEF-vdW": -0.01, "r²SCAN+rVV10": 0.01, "range": "0.02 eV, of values near zero", "signs": "too near zero to tell"}, "in_rev-vdW-DF2": {"move_off_the_site_Å": 0.02, "height_over_the_clean_face's_outermost_atoms_Å": -3.02, "nearest_neighbours_Å": {"Ni": [2.41, 2.41, 2.41, 2.41], "Si": [2.72, 2.72, 2.72, 2.72, 2.72, 2.73]}, "bader_charge_e": 0.46, "largest_move_of_a_film_atom_Å": 0.11, "it_and_its_neighbours_Å": "Ga 0.00 0.00 -3.02; Ni 0.00 -2.27 -3.83; Ni 1.96 1.13 -3.83; Ni -1.96 1.13 -3.83; Ni 0.00 0.00 -0.61; Si 0.00 2.22 -4.60; Si 1.92 -1.11 -4.60; Si -1.92 -1.11 -4.60; Si -1.92 1.11 -1.44; Si 0.00 -2.22 -1.44; Si 1.92 1.11 -1.44"}}, {"site_under_the_outermost_atoms_Å": 4.6, "the_guest_lies": "in the site", "formation_energy_eV": {"rev-vdW-DF2": -1.72, "RPBE": -1.34, "BEEF-vdW": -1.56, "r²SCAN+rVV10": -1.86, "range": "0.52 eV, 32% of their mean size", "signs": "agree"}, "in_rev-vdW-DF2": {"move_off_the_site_Å": 0.02, "height_over_the_clean_face's_outermost_atoms_Å": -4.6, "nearest_neighbours_Å": {"Ni": [2.42, 2.42, 2.42, 2.42], "Si": [2.71, 2.71, 2.71, 2.71, 2.71, 2.71]}, "bader_charge_e": 0.42, "largest_move_of_a_film_atom_Å": 0.08, "it_and_its_neighbours_Å": "Ga 0.00 0.00 -4.60; Ni 0.00 2.28 -3.78; Ni 1.97 -1.14 -3.78; Ni -1.97 -1.14 -3.78; Ni 0.00 0.00 -7.02; Si -1.92 1.11 -3.04; Si 1.92 1.11 -3.04; Si 0.00 -2.22 -3.04; Si 0.00 2.22 -6.16; Si -1.92 -1.11 -6.16; Si 1.92 -1.11 -6.16"}}], "run_times": ["rev-vdW-DF2 single points on a crystal at several volumes in VASP, 2 runs (2 to 3 atoms): 395 to 471 s each on 16 vCPUs (AMD EPYC).", "RPBE single points on a crystal at several volumes in VASP, 2 runs (2 to 3 atoms): 23 to 51 s each on 16 vCPUs (AMD EPYC).", "BEEF-vdW single points on a crystal at several volumes in VASP, 2 runs (2 to 3 atoms): 395 to 430 s each on 16 vCPUs (AMD EPYC).", "r²SCAN+rVV10 single points on a crystal at several volumes in VASP, 2 runs (2 to 3 atoms): 172 to 367 s each on 16 vCPUs (AMD EPYC).", "a search with the learned potential PET-MAD, 5 runs (48 atoms): 31 to 57 s each on 16 vCPUs (AMD EPYC).", "rev-vdW-DF2 relaxation of a slab in VASP, with the learned potential PET-MAD choosing the steps, 6 runs (48 atoms): 264 to 412 s each on 16 vCPUs (AMD EPYC).", "rev-vdW-DF2 single point on a slab in VASP, with Bader's charges by critic2, 5 runs (48 atoms): 257 to 506 s each on 16 vCPUs (AMD EPYC, Intel Xeon).", "RPBE, BEEF-vdW and r²SCAN+rVV10 single points on a slab in VASP, 5 runs (48 atoms): 1,285 to 2,907 s each on 16 vCPUs (AMD EPYC, Intel Xeon).", "rev-vdW-DF2 test for spin in VASP, 5 runs (48 atoms): 600 to 735 s each on 16 vCPUs (AMD EPYC, Intel Xeon).", "rev-vdW-DF2 relaxation of a molecule, and its single points in four functionals, in VASP, 2 runs (2 to 4 atoms): 132 to 321 s each on 16 vCPUs (AMD EPYC)."]}